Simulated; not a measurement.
{"formula": "MgNb2O6", "space_group": "C2/m", "property": "effective masses", "method": {"name": "r²SCAN without spin–orbit coupling or phonons, as the bare bands' conductivity masses, averaged over each edge's carriers at 300 K", "program": "The DFT code and BoltzTraP2 26.3.1", "known_error": "In our tests against HSE06 with spin–orbit coupling, r²SCAN's mean masses were 8% off for the electrons of 12 semiconductors and 13% off for the holes of nine, which were mostly too light."}, "notes": ["A carrier's mass is the harmonic mean over directions.", "The distance to the next band is the least at one k-point, among the states within 0.1 eV of the edge.", "Coordinates of k are in the reciprocal axes of the conventional cell.", "The remaining notes are on the crystal's structure and ground state.", "In a wide-gap oxide of Ti, V, Nb, Ta, Mo or W, the gap in r²SCAN is typically 0 to 15% below the measured edge of absorption, by our tests."], "values": {"electron_mass_mₑ": 2.0, "electron_masses_by_direction_mₑ": {"along b": 0.97, "at 9° from the normal to the bc plane": 2.8, "at 9° from c": 7.6}, "electron_density_of_states_mass_mₑ": 6.5, "effective_density_of_conduction_states_at_300_K_per_cm3": 4.2e+20, "conduction_bottom_at": "near k = (0.54, 0.37, −0.65)", "distance_to_the_next_conduction_band_eV": 0.23, "hole_mass_mₑ": 2.8, "hole_masses_by_direction_mₑ": {"at 21° from the normal to the ab plane": 1.6, "along b": 3.3, "at 4° from [10−1]": 6.6}, "hole_density_of_states_mass_mₑ": 7.6, "effective_density_of_valence_states_at_300_K_per_cm3": 5.3e+20, "valence_top_at": "near k = (0.7, 0.39, 0.16)", "distance_to_the_next_valence_band_eV": 0.08}, "structure": {"cell": {"a": 9.84, "b": 3.745, "c": 6.686, "beta": 115.1}, "sites": [["Mg", "2a", 0, 0, 0], ["Nb", "4i", 0.1821, 0, 0.6464], ["O", "4i", 0.0164, 0, 0.7088], ["O", "4i", 0.3037, 0, 0.4318], ["O", "4i", 0.348, 0, 0.9039]], "relaxed_in": "r²SCAN", "starting_structure": "a calculated one from the Alexandria database"}, "ground_state": {"method": "r²SCAN", "program": "dft", "energy_above_hull_meV_per_atom": 73, "magnetic_order": "none"}, "notes_on_the_results": {"notes": ["The remaining notes are on the crystal's structure and ground state.", "The crystal lies 73 meV per atom above another structure of this formula, a measured one (COD 9012222) in space group Pbcn."]}, "run_times": {"this_property": ["r²SCAN single point with band energies, 2 runs (9 atoms, 100 k-points): 6 s (bands at 2 k-points) and 15 s (bands at 137 k-points) on 4 vCPUs (AMD EPYC).", "r²SCAN single point with band energies, 4 runs (9 atoms, 100 k-points): from 7 s (bands at 277 k-points) to 9 s (bands at 320 k-points) on 16 vCPUs (AMD EPYC), summing to 30 s.", "BoltzTraP2, band interpolation and Boltzmann transport (9 atoms, 6 bands, 642 irreducible k-points): 13 s on 4 vCPUs (Intel Xeon).", "Together these used 10 vCPU-minutes."]}}